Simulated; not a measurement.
{"material": "amorphous Si₀.₈Ga₀.₂O₁.₉ on GaAs", "family": "amorphous insulators on silicon, germanium and other cubic channels", "design": {"channel": "GaAs", "host": "Si", "guest": "Ga", "share": 0.2, "nitrogen": 0}, "what": "one periodic stack of amorphous Si₀.₈Ga₀.₂O₁.₉ and GaAs(001), with two interfaces", "formula": "Ga58As40O107Si40", "method": "A stack is periodic, with two abrupt interfaces on GaAs(001), and has no native oxide, interlayer, hydrogen or fixed charge. Both of the channel's faces end in Ga. The insulator has just enough extra anions to take the electrons of the faces' cut bonds. The insulator was melted and quenched between the faces by the learned potential PET-MAD, with every mass set to 25 u, under restraints that keep the channel whole, its back bonds free of anions, the anions apart and the film unpolarised. Then r²SCAN relaxed it for up to about eight steps at one k-point, with the channel's inner planes held, and lined up the two sides by the potentials at their atoms. The insulator's edges are medians over 6 cells of the glass alone, which PET-MAD quenched and r²SCAN relaxed. They are from PBE0 with 1/ε∞ of exact exchange, in one snapshot of PET-MAD's zero-point and 300 K vibrations. The channel's edges are HSE06's at r²SCAN's lattice, with the valence edge raised as spin–orbit coupling raises r²SCAN's. The code is our DFT code, but for the channel's lattice and spin–orbit shift and the glass's ε∞, which are VASP's.", "check_against_measurements": {"summary": "This method failed its check, against internal photoemission from one group on 12 channels and photoemission from seven groups on silicon. Between channels, a change in the insulator's conduction edge over the channel's valence edge was 0.68 eV off (root mean square), where 0.5 was allowed and predicting no change gives 0.70. A change of insulator was 0.69 eV off for electrons, against 0.64, and 0.87 for holes, against 0.92. Without silica, both were about twice as far off as predicting no change. Against internal photoemission, the conduction edges of insulators other than silica lay 0.5 eV too low on silicon, on average, and 0.5 eV too high on germanium. Barriers for holes were 0.7 eV too high on average, and Al₂O₃'s and HfO₂'s on silicon 0.9 to 2.3 eV too high. Nine of the alloy channels weren't compared, SiGe among them. The channel's gap, which the barrier for electrons subtracts, is unchecked, as are the density, the permittivity and the bonds.", "properties": {}}, "caveats": ["The potential feels no long-range field, and it sets where the ions near the interface end up, and so the interface's dipole. Melting eight pairs again in r²SCAN moved their mean barriers by up to 0.7 eV, and the standard errors leave that out.", "A stack has a gap if r²SCAN gives it over 0.3 eV at its one k-point. The others are averaged in, and the mean is unsound if they are the majority.", "By our own rule, a cell is partly crystallised if its cations' strongest Bragg peak is over half a perfect crystal's. Glassy ones have 0.15 to 0.4 of it, and some lie between.", "The hybrid's gaps of these glasses can miss those of real films by about 2 eV either way. Silica's is 9.9 eV against a measured 8.9 (Afanas'ev and Stesmans, 2000)."], "this_stack": {"electron_barrier_ev": 2.93, "hole_barrier_ev": 4.058, "r2scan_gap_at_one_k_point_ev": 1.653}, "mean_of_all_stacks": {"electron_barrier_ev": 2.78, "hole_barrier_ev": 4.208, "percent_with_a_gap": 90.0}, "partly_crystallised": false, "strongest_bragg_peak_of_the_cations": 0.174, "mean_atom_of_the_channel_faces": {"bonds_to_insulator_anions": 1.812, "bonds_to_insulator_cations": 0.125, "bonds_along_the_face": 0.0, "share_with_under_four_bonds": 0.188}, "largest_force_left_ev_angstrom": 0.113, "quench_ps": 13.8, "structure_from_learned_potential": {"lattice_angstrom": [[11.336, 0.0, 0.0], [0.0, 11.336, 0.0], [0.0, 0.0, 36.497]], "sites_fractional": [["Ga", 0.0256, 0.0557, 0.4], ["Ga", 0.2286, 0.2703, 0.3942], ["Ga", 0.9574, 0.4955, 0.3945], ["Ga", 0.2765, 0.7744, 0.3885], ["Ga", 0.4713, 0.0304, 0.4019], ["Ga", 0.7638, 0.2869, 0.3889], ["Ga", 0.5155, 0.5334, 0.3756], ["Ga", 0.7293, 0.7491, 0.3672], ["As", 0.1093, 0.3889, 0.3523], ["As", 0.3686, 0.1441, 0.3547], ["As", 0.1249, 0.8914, 0.3568], ["As", 0.3693, 0.6398, 0.3443], ["As", 0.6233, 0.3746, 0.3462], ["As", 0.8843, 0.14, 0.3526], ["As", 0.6128, 0.9102, 0.351], ["As", 0.8903, 0.6341, 0.347], ["Ga", 0.004, 0.2545, 0.3111], ["Ga", 0.2531, 0.0037, 0.3143], ["Ga", 0.016, 0.7641, 0.3114], ["Ga", 0.2435, 0.4994, 0.3111], ["Ga", 0.4979, 0.2467, 0.3107], ["Ga", 0.7583, 0.0122, 0.3123], ["Ga", 0.5067, 0.7634, 0.3095], ["Ga", 0.7551, 0.5019, 0.3098], ["As", 0.125, 0.125, 0.2718], ["As", 0.375, 0.375, 0.2718], ["As", 0.125, 0.625, 0.2718], ["As", 0.375, 0.875, 0.2718], ["As", 0.625, 0.125, 0.2718], ["As", 0.875, 0.375, 0.2718], ["As", 0.625, 0.625, 0.2718], ["As", 0.875, 0.875, 0.2718], ["Ga", 0.0, 0.0, 0.233], ["Ga", 0.25, 0.25, 0.233], ["Ga", 0.0, 0.5, 0.233], ["Ga", 0.25, 0.75, 0.233], ["Ga", 0.5, 0.0, 0.233], ["Ga", 0.75, 0.25, 0.233], ["Ga", 0.5, 0.5, 0.233], ["Ga", 0.75, 0.75, 0.233], ["As", 0.125, 0.375, 0.1941], ["As", 0.375, 0.125, 0.1941], ["As", 0.125, 0.875, 0.1941], ["As", 0.375, 0.625, 0.1941], ["As", 0.625, 0.375, 0.1941], ["As", 0.875, 0.125, 0.1941], ["As", 0.625, 0.875, 0.1941], ["As", 0.875, 0.625, 0.1941], ["Ga", 0.0, 0.25, 0.1553], ["Ga", 0.25, 0.0, 0.1553], ["Ga", 0.0, 0.75, 0.1553], ["Ga", 0.25, 0.5, 0.1553], ["Ga", 0.5, 0.25, 0.1553], ["Ga", 0.75, 0.0, 0.1553], ["Ga", 0.5, 0.75, 0.1553], ["Ga", 0.75, 0.5, 0.1553], ["As", 0.125, 0.125, 0.1165], ["As", 0.375, 0.375, 0.1165], ["As", 0.125, 0.625, 0.1165], ["As", 0.375, 0.875, 0.1165], ["As", 0.625, 0.125, 0.1165], ["As", 0.875, 0.375, 0.1165], ["As", 0.625, 0.625, 0.1165], ["As", 0.875, 0.875, 0.1165], ["Ga", 0.0073, 0.9946, 0.0778], ["Ga", 0.2583, 0.2415, 0.0773], ["Ga", 0.0024, 0.5004, 0.0777], ["Ga", 0.2458, 0.7521, 0.0781], ["Ga", 0.5002, 0.0033, 0.0775], ["Ga", 0.7451, 0.2528, 0.0793], ["Ga", 0.4992, 0.504, 0.0786], ["Ga", 0.7488, 0.7478, 0.0786], ["As", 0.1263, 0.366, 0.0393], ["As", 0.3985, 0.1392, 0.0373], ["As", 0.1321, 0.8727, 0.0364], ["As", 0.373, 0.6329, 0.0379], ["As", 0.6331, 0.3895, 0.0423], ["As", 0.8742, 0.1252, 0.0443], ["As", 0.617, 0.8676, 0.0383], ["As", 0.8823, 0.6343, 0.0416], ["Ga", 0.9779, 0.2577, 0.0044], ["Ga", 0.2759, 0.9999, 0.0055], ["Ga", 0.9735, 0.775, 0.9998], ["Ga", 0.2846, 0.464, 0.0092], ["Ga", 0.509, 0.3083, 0.9961], ["Ga", 0.7774, 0.9735, 0.0112], ["Ga", 0.4819, 0.7615, 0.9958], ["Ga", 0.7818, 0.4921, 0.0048], ["O", 0.0974, 0.175, 0.8418], ["O", 0.3143, 0.3798, 0.4212], ["O", 0.0861, 0.9779, 0.9228], ["Ga", 0.3959, 0.5927, 0.8213], ["Si", 0.1826, 0.2466, 0.8696], ["O", 0.0071, 0.5823, 0.6974], ["O", 0.3279, 0.6995, 0.4306], ["Si", 0.8191, 0.5242, 0.8663], ["Si", 0.1204, 0.073, 0.6638], ["O", 0.9658, 0.9617, 0.4351], ["O", 0.7842, 0.848, 0.7582], ["Si", 0.4187, 0.7996, 0.4451], ["Si", 0.8754, 0.1955, 0.9262], ["O", 0.6927, 0.1709, 0.566], ["Si", 0.2171, 0.4669, 0.7725], ["O", 0.8749, 0.3244, 0.4856], ["O", 0.9837, 0.1004, 0.6563], ["O", 0.3381, 0.4691, 0.7978], ["O", 0.5771, 0.9621, 0.5966], ["O", 0.1171, 0.4528, 0.5064], ["O", 0.1191, 0.5092, 0.5762], ["O", 0.8212, 0.4247, 0.7216], ["Si", 0.4829, 0.8468, 0.5215], ["Si", 0.0471, 0.8919, 0.8892], ["Ga", 0.5296, 0.3757, 0.6507], ["O", 0.9133, 0.0364, 0.7629], ["O", 0.554, 0.6541, 0.8114], ["Si", 0.3587, 0.5652, 0.6484], ["Si", 0.8466, 0.0877, 0.669], ["Ga", 0.6911, 0.5452, 0.4296], ["O", 0.0224, 0.6511, 0.6314], ["O", 0.5881, 0.439, 0.6919], ["O", 0.5258, 0.6942, 0.9531], ["O", 0.4643, 0.1625, 0.5823], ["O", 0.7168, 0.6322, 0.6867], ["Ga", 0.4188, 0.1429, 0.8844], ["O", 0.8017, 0.4402, 0.4098], ["O", 0.2335, 0.3765, 0.7394], ["O", 0.4329, 0.769, 0.5554], ["O", 0.8552, 0.0894, 0.4863], ["O", 0.645, 0.6311, 0.3881], ["O", 0.3931, 0.9025, 0.976], ["O", 0.1416, 0.3821, 0.8687], ["O", 0.5376, 0.0809, 0.96], ["O", 0.7487, 0.7533, 0.9349], ["Si", 0.6118, 0.7555, 0.9235], ["O", 0.8135, 0.2064, 0.6925], ["O", 0.7284, 0.6443, 0.4657], ["Si", 0.6843, 0.8995, 0.7851], ["O", 0.5616, 0.7844, 0.4416], ["Ga", 0.7174, 0.4187, 0.9294], ["O", 0.1912, 0.0973, 0.9762], ["O", 0.0211, 0.5105, 0.4384], ["O", 0.9629, 0.9031, 0.5064], ["Si", 0.2008, 0.9294, 0.5922], ["Si", 0.5186, 0.7154, 0.7691], ["O", 0.427, 0.431, 0.4865], ["Si", 0.6209, 0.1648, 0.9343], ["Si", 0.5812, 0.2478, 0.5777], ["O", 0.8399, 0.9736, 0.6976], ["Si", 0.2011, 0.4821, 0.5406], ["O", 0.2273, 0.5804, 0.6661], ["O", 0.8704, 0.1381, 0.8243], ["O", 0.1943, 0.6023, 0.7574], ["Si", 0.8838, 0.9253, 0.7362], ["Si", 0.818, 0.1187, 0.7837], ["O", 0.5247, 0.0569, 0.4481], ["O", 0.9316, 0.8187, 0.8994], ["O", 0.2156, 0.7788, 0.5879], ["O", 0.5594, 0.8501, 0.7683], ["O", 0.7047, 0.528, 0.9636], ["O", 0.4325, 0.2103, 0.501], ["Si", 0.1917, 0.7062, 0.8522], ["O", 0.3816, 0.8973, 0.4124], ["O", 0.8491, 0.3296, 0.9217], ["O", 0.7592, 0.0684, 0.6368], ["O", 0.7986, 0.2413, 0.7634], ["Ga", 0.7264, 0.03, 0.5896], ["O", 0.7714, 0.6246, 0.8373], ["O", 0.7025, 0.4572, 0.8809], ["Ga", 0.063, 0.6567, 0.5843], ["O", 0.9966, 0.8401, 0.7342], ["O", 0.5136, 0.2776, 0.4374], ["Si", 0.6587, 0.708, 0.841], ["Si", 0.9636, 0.892, 0.5511], ["O", 0.5641, 0.8919, 0.923], ["O", 0.924, 0.4498, 0.8464], ["O", 0.7821, 0.1998, 0.4288], ["Si", 0.8831, 0.7116, 0.9247], ["Ga", 0.8519, 0.555, 0.6967], ["Si", 0.1212, 0.865, 0.7138], ["O", 0.8878, 0.9028, 0.9861], ["O", 0.3671, 0.6236, 0.6081], ["O", 0.3778, 0.3813, 0.9802], ["O", 0.5991, 0.7084, 0.881], ["Ga", 0.1442, 0.2868, 0.7104], ["O", 0.7726, 0.8754, 0.4639], ["O", 0.3818, 0.4253, 0.6463], ["O", 0.9728, 0.7509, 0.5583], ["Si", 0.4351, 0.3959, 0.4435], ["O", 0.0146, 0.9655, 0.8524], ["Si", 0.4669, 0.0206, 0.5758], ["Si", 0.0652, 0.4665, 0.8415], ["Si", 0.4623, 0.97, 0.9418], ["Si", 0.7963, 0.2113, 0.4729], ["O", 0.9873, 0.1716, 0.9565], ["Si", 0.235, 0.7298, 0.7713], ["O", 0.6951, 0.0409, 0.7882], ["O", 0.1888, 0.1966, 0.673], ["O", 0.5319, 0.3509, 0.5495], ["O", 0.3701, 0.0221, 0.9124], ["O", 0.4849, 0.9837, 0.5324], ["O", 0.3211, 0.2295, 0.8589], ["Si", 0.6729, 0.7761, 0.471], ["O", 0.1331, 0.1625, 0.4159], ["O", 0.8707, 0.3651, 0.9951], ["O", 0.1587, 0.8061, 0.8817], ["O", 0.6611, 0.2126, 0.4885], ["O", 0.278, 0.6077, 0.5395], ["O", 0.1334, 0.7772, 0.6803], ["O", 0.3264, 0.6609, 0.8593], ["O", 0.2988, 0.3745, 0.543], ["Si", 0.9772, 0.103, 0.8503], ["O", 0.0982, 0.5997, 0.8539], ["O", 0.1726, 0.9869, 0.6324], ["O", 0.0891, 0.9541, 0.5661], ["O", 0.5573, 0.628, 0.738], ["O", 0.9728, 0.6881, 0.9582], ["O", 0.9305, 0.1342, 0.8909], ["O", 0.3318, 0.9763, 0.5845], ["O", 0.3785, 0.7108, 0.7796], ["O", 0.1685, 0.197, 0.9112], ["O", 0.224, 0.8364, 0.7437], ["Si", 0.3266, 0.6932, 0.5718], ["Si", 0.4204, 0.3399, 0.5217], ["O", 0.6137, 0.3106, 0.6168], ["Si", 0.8611, 0.29, 0.7253], ["O", 0.6052, 0.2967, 0.952], ["O", 0.8789, 0.5919, 0.9008], ["O", 0.6884, 0.8382, 0.8257], ["O", 0.1329, 0.0003, 0.7025], ["O", 0.1058, 0.4394, 0.7997], ["Si", 0.8901, 0.958, 0.4726], ["Ga", 0.9971, 0.4205, 0.4775], ["O", 0.002, 0.2775, 0.7296], ["O", 0.5721, 0.1674, 0.8926], ["O", 0.7574, 0.1229, 0.9394], ["O", 0.4689, 0.6268, 0.6723], ["Si", 0.0973, 0.644, 0.6679], ["O", 0.3926, 0.8329, 0.4871], ["O", 0.5245, 0.4982, 0.4263], ["Si", 0.1137, 0.1051, 0.9403], ["Si", 0.5347, 0.1808, 0.4702], ["Si", 0.5848, 0.5807, 0.6954], ["O", 0.8508, 0.951, 0.5697], ["O", 0.1835, 0.7622, 0.8111], ["O", 0.6123, 0.7959, 0.5108]]}, "structure_after_r2scan": {"lattice_angstrom": [[11.336, 0.0, 0.0], [0.0, 11.336, 0.0], [0.0, 0.0, 36.497]], "sites_fractional": [["Ga", 0.0228, 0.0401, 0.3976], ["Ga", 0.2263, 0.2572, 0.3929], ["Ga", 0.9565, 0.4827, 0.3919], ["Ga", 0.2715, 0.7638, 0.385], ["Ga", 0.4747, 0.0084, 0.3986], ["Ga", 0.7586, 0.2731, 0.3861], ["Ga", 0.5078, 0.5233, 0.3752], ["Ga", 0.7263, 0.7418, 0.3703], ["As", 0.1099, 0.3816, 0.3514], ["As", 0.3678, 0.1339, 0.3544], ["As", 0.1232, 0.8854, 0.3549], ["As", 0.3683, 0.6332, 0.342], ["As", 0.6185, 0.3681, 0.345], ["As", 0.8842, 0.1335, 0.3512], ["As", 0.6133, 0.9023, 0.3508], ["As", 0.8869, 0.6305, 0.3474], ["Ga", 0.0022, 0.2515, 0.3104], ["Ga", 0.2518, 0.0015, 0.3136], ["Ga", 0.0119, 0.7604, 0.3112], ["Ga", 0.2404, 0.4942, 0.3103], ["Ga", 0.4924, 0.2413, 0.3103], ["Ga", 0.7569, 0.0095, 0.312], ["Ga", 0.5056, 0.7596, 0.3092], ["Ga", 0.7516, 0.4994, 0.3103], ["As", 0.125, 0.125, 0.2718], ["As", 0.375, 0.375, 0.2718], ["As", 0.125, 0.625, 0.2718], ["As", 0.375, 0.875, 0.2718], ["As", 0.625, 0.125, 0.2718], ["As", 0.875, 0.375, 0.2718], ["As", 0.625, 0.625, 0.2718], ["As", 0.875, 0.875, 0.2718], ["Ga", 0.0, 0.0, 0.233], ["Ga", 0.25, 0.25, 0.233], ["Ga", 0.0, 0.5, 0.233], ["Ga", 0.25, 0.75, 0.233], ["Ga", 0.5, 0.0, 0.233], ["Ga", 0.75, 0.25, 0.233], ["Ga", 0.5, 0.5, 0.233], ["Ga", 0.75, 0.75, 0.233], ["As", 0.125, 0.375, 0.1941], ["As", 0.375, 0.125, 0.1941], ["As", 0.125, 0.875, 0.1941], ["As", 0.375, 0.625, 0.1941], ["As", 0.625, 0.375, 0.1941], ["As", 0.875, 0.125, 0.1941], ["As", 0.625, 0.875, 0.1941], ["As", 0.875, 0.625, 0.1941], ["Ga", 0.0, 0.25, 0.1553], ["Ga", 0.25, 0.0, 0.1553], ["Ga", 0.0, 0.75, 0.1553], ["Ga", 0.25, 0.5, 0.1553], ["Ga", 0.5, 0.25, 0.1553], ["Ga", 0.75, 0.0, 0.1553], ["Ga", 0.5, 0.75, 0.1553], ["Ga", 0.75, 0.5, 0.1553], ["As", 0.125, 0.125, 0.1165], ["As", 0.375, 0.375, 0.1165], ["As", 0.125, 0.625, 0.1165], ["As", 0.375, 0.875, 0.1165], ["As", 0.625, 0.125, 0.1165], ["As", 0.875, 0.375, 0.1165], ["As", 0.625, 0.625, 0.1165], ["As", 0.875, 0.875, 0.1165], ["Ga", 0.008, 0.9926, 0.0773], ["Ga", 0.258, 0.2416, 0.0769], ["Ga", 0.0033, 0.4989, 0.0773], ["Ga", 0.2473, 0.7491, 0.0779], ["Ga", 0.5021, 0.001, 0.0768], ["Ga", 0.7473, 0.2504, 0.0792], ["Ga", 0.5023, 0.5005, 0.0784], ["Ga", 0.7488, 0.7476, 0.0779], ["As", 0.1241, 0.3618, 0.0381], ["As", 0.3939, 0.1323, 0.0358], ["As", 0.1276, 0.8643, 0.0358], ["As", 0.3733, 0.6258, 0.0382], ["As", 0.6334, 0.3828, 0.0412], ["As", 0.8726, 0.1207, 0.0426], ["As", 0.6167, 0.8647, 0.0364], ["As", 0.8789, 0.6289, 0.0405], ["Ga", 0.9749, 0.2516, 0.0023], ["Ga", 0.2721, 0.9874, 0.0046], ["Ga", 0.9666, 0.7675, 0.9975], ["Ga", 0.2841, 0.4585, 0.0084], ["Ga", 0.5027, 0.2948, 0.9974], ["Ga", 0.776, 0.9703, 0.008], ["Ga", 0.48, 0.7508, 0.9954], ["Ga", 0.7813, 0.4841, 0.0031], ["O", 0.0828, 0.1634, 0.8416], ["O", 0.3147, 0.3651, 0.4193], ["O", 0.082, 0.9598, 0.9177], ["Ga", 0.3832, 0.5555, 0.8181], ["Si", 0.1703, 0.2329, 0.8692], ["O", 0.98, 0.5424, 0.6915], ["O", 0.3238, 0.6784, 0.4253], ["Si", 0.8087, 0.5017, 0.866], ["Si", 0.1118, 0.032, 0.6607], ["O", 0.9569, 0.9383, 0.4297], ["O", 0.7794, 0.8127, 0.7589], ["Si", 0.4134, 0.777, 0.4412], ["Si", 0.8648, 0.1698, 0.9248], ["O", 0.6781, 0.1362, 0.5682], ["Si", 0.2034, 0.4257, 0.7711], ["O", 0.8669, 0.301, 0.4801], ["O", 0.9745, 0.0532, 0.6526], ["O", 0.3262, 0.43, 0.7954], ["O", 0.555, 0.9284, 0.5932], ["O", 0.1149, 0.4147, 0.5024], ["O", 0.1071, 0.4774, 0.5715], ["O", 0.795, 0.3651, 0.7036], ["Si", 0.4725, 0.8155, 0.5182], ["Si", 0.0405, 0.8743, 0.8842], ["Ga", 0.4947, 0.3395, 0.6505], ["O", 0.9004, 0.0079, 0.7591], ["O", 0.5419, 0.6223, 0.8099], ["Si", 0.3348, 0.5378, 0.6458], ["Si", 0.8406, 0.0236, 0.6661], ["Ga", 0.6894, 0.5242, 0.4268], ["O", 0.9978, 0.6118, 0.6251], ["O", 0.5488, 0.4006, 0.6926], ["O", 0.5225, 0.6787, 0.9534], ["O", 0.4446, 0.1293, 0.578], ["O", 0.6908, 0.5837, 0.6796], ["Ga", 0.4064, 0.1331, 0.8854], ["O", 0.8019, 0.4236, 0.4064], ["O", 0.2143, 0.3305, 0.7389], ["O", 0.4208, 0.7372, 0.5518], ["O", 0.8529, 0.067, 0.4805], ["O", 0.6442, 0.6137, 0.3856], ["O", 0.385, 0.8858, 0.9749], ["O", 0.1315, 0.3696, 0.8687], ["O", 0.5287, 0.059, 0.9592], ["O", 0.7408, 0.7433, 0.9305], ["Si", 0.6019, 0.7375, 0.9217], ["O", 0.7958, 0.1368, 0.6898], ["O", 0.7269, 0.6248, 0.4623], ["Si", 0.6751, 0.8665, 0.7839], ["O", 0.5565, 0.7626, 0.4379], ["Ga", 0.7116, 0.398, 0.9302], ["O", 0.184, 0.0755, 0.9736], ["O", 0.0208, 0.4873, 0.4359], ["O", 0.9553, 0.8757, 0.5012], ["Si", 0.184, 0.8948, 0.5879], ["Si", 0.5105, 0.6807, 0.767], ["O", 0.4274, 0.4059, 0.4858], ["Si", 0.6115, 0.1465, 0.935], ["Si", 0.5637, 0.2121, 0.5778], ["O", 0.8491, 0.9114, 0.6952], ["Si", 0.1938, 0.4491, 0.5373], ["O", 0.2034, 0.5633, 0.662], ["O", 0.8619, 0.1198, 0.8195], ["O", 0.1829, 0.5589, 0.7542], ["Si", 0.8818, 0.8856, 0.7369], ["Si", 0.8056, 0.0902, 0.7801], ["O", 0.5205, 0.0341, 0.4455], ["O", 0.9267, 0.7993, 0.8949], ["O", 0.2002, 0.7451, 0.5832], ["O", 0.5524, 0.8152, 0.7659], ["O", 0.7025, 0.5158, 0.9617], ["O", 0.426, 0.1844, 0.4981], ["Si", 0.1791, 0.6849, 0.8454], ["O", 0.378, 0.8789, 0.4092], ["O", 0.8381, 0.3041, 0.9204], ["O", 0.7563, 0.9896, 0.6342], ["O", 0.7812, 0.2082, 0.7573], ["Ga", 0.7088, 0.9874, 0.5869], ["O", 0.758, 0.5975, 0.836], ["O", 0.6937, 0.4352, 0.8815], ["Ga", 0.0463, 0.623, 0.5789], ["O", 0.0018, 0.81, 0.7399], ["O", 0.511, 0.2566, 0.4356], ["Si", 0.6441, 0.6787, 0.8403], ["Si", 0.9464, 0.8585, 0.5459], ["O", 0.5481, 0.8718, 0.9192], ["O", 0.9117, 0.426, 0.8455], ["O", 0.7622, 0.1792, 0.4251], ["Si", 0.875, 0.6973, 0.9218], ["Ga", 0.8271, 0.5085, 0.6884], ["Si", 0.1085, 0.826, 0.7106], ["O", 0.8871, 0.8983, 0.9833], ["O", 0.3533, 0.5934, 0.6052], ["O", 0.3783, 0.376, 0.9798], ["O", 0.5847, 0.6814, 0.8803], ["Ga", 0.1294, 0.2447, 0.7076], ["O", 0.7626, 0.8555, 0.4593], ["O", 0.3504, 0.3964, 0.6436], ["O", 0.9588, 0.7168, 0.5517], ["Si", 0.4347, 0.3757, 0.4425], ["O", 0.0048, 0.9497, 0.8479], ["Si", 0.448, 0.9881, 0.5713], ["Si", 0.0521, 0.4449, 0.8397], ["Si", 0.4522, 0.9515, 0.9402], ["Si", 0.7873, 0.1868, 0.4688], ["O", 0.9777, 0.1475, 0.9541], ["Si", 0.2273, 0.6883, 0.7651], ["O", 0.6861, 0.0081, 0.786], ["O", 0.1769, 0.1578, 0.6698], ["O", 0.5255, 0.3177, 0.5488], ["O", 0.3594, 0.008, 0.9116], ["O", 0.4731, 0.9533, 0.5282], ["O", 0.3088, 0.2154, 0.8583], ["Si", 0.6665, 0.7537, 0.4679], ["O", 0.1244, 0.1524, 0.4132], ["O", 0.8828, 0.3688, 0.9901], ["O", 0.1507, 0.7893, 0.8738], ["O", 0.6559, 0.1847, 0.4872], ["O", 0.2691, 0.5751, 0.5358], ["O", 0.0824, 0.7481, 0.6755], ["O", 0.3105, 0.6329, 0.8535], ["O", 0.2929, 0.3438, 0.5407], ["Si", 0.964, 0.0865, 0.8478], ["O", 0.0811, 0.5824, 0.8475], ["O", 0.1661, 0.9477, 0.6291], ["O", 0.0675, 0.9203, 0.564], ["O", 0.5516, 0.5951, 0.7357], ["O", 0.9621, 0.679, 0.9561], ["O", 0.9116, 0.1096, 0.8882], ["O", 0.3111, 0.9445, 0.5769], ["O", 0.3697, 0.6693, 0.7749], ["O", 0.1576, 0.1816, 0.9105], ["O", 0.2251, 0.7809, 0.7326], ["Si", 0.3143, 0.6613, 0.5684], ["Si", 0.4159, 0.3112, 0.5201], ["O", 0.5821, 0.2692, 0.6185], ["Si", 0.8411, 0.2394, 0.717], ["O", 0.6011, 0.2773, 0.9537], ["O", 0.871, 0.575, 0.899], ["O", 0.6724, 0.809, 0.8248], ["O", 0.1272, 0.9611, 0.6996], ["O", 0.0924, 0.4045, 0.7989], ["Si", 0.8833, 0.9338, 0.4678], ["Ga", 0.9926, 0.3929, 0.4736], ["O", 0.9823, 0.2385, 0.7222], ["O", 0.5604, 0.1547, 0.8936], ["O", 0.747, 0.0993, 0.9395], ["O", 0.4436, 0.5935, 0.6712], ["Si", 0.0669, 0.6117, 0.6628], ["O", 0.3843, 0.8026, 0.4833], ["O", 0.5235, 0.4794, 0.4252], ["Si", 0.1045, 0.0838, 0.9382], ["Si", 0.5301, 0.157, 0.4679], ["Si", 0.5599, 0.5424, 0.6932], ["O", 0.8266, 0.9135, 0.5611], ["O", 0.1755, 0.7356, 0.8034], ["O", 0.6033, 0.7682, 0.5073]]}, "definitions": "The barrier for holes is the channel's valence edge less the insulator's, and that for electrons is the insulator's conduction edge less the channel's. By our own rule, the glass's valence edge passes over one filled level for every 20 anions, which in oxides usually puts it 0.2 to 0.7 eV under the highest, and with nitrogen can put it further. Its conduction edge passes over up to as many empty levels that are spread over fewer than ten atoms.", "run_times": ["r²SCAN and HSE06 on the channel's crystal in our DFT code (8 atoms): 46 s on 16 vCPUs (Intel Xeon).", "melt, quench and vibrations of the glass with PET-MAD, 6 runs (116 atoms): 928 to 2,333 s each on 4 vCPUs (AMD EPYC, Intel Xeon).", "r²SCAN relaxation of the glass in our DFT code, 6 runs (116 atoms): 116 to 770 s each on 16 vCPUs (AMD EPYC, Intel Xeon).", "levels of the glass in our DFT code, once with HSE06 and twice with dielectric-dependent PBE0, 6 runs (116 atoms): 387 to 1,150 s each on 16 vCPUs (AMD EPYC, Intel Xeon).", "melt and quench of the insulator on the channel with PET-MAD, 10 runs (245 atoms): 546 to 1,340 s each on 16 vCPUs (AMD EPYC, Intel Xeon).", "r²SCAN relaxation of the stack in our DFT code, 10 runs (245 atoms): 225 to 753 s each on 16 vCPUs (AMD EPYC, Intel Xeon)."]}